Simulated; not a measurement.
{"formula": "Ti2Nb2Co", "space_group": "I4/mmm", "property": "relaxed structure and formation energy", "method": {"name": "r²SCAN", "program": "dft", "known_error": "On magnetic metals in our tests, it missed measured formation enthalpies by 0.08 eV per atom and volumes by 2% on average. Its competing phases and elements may have used any of our builds. Put on one zero, their energies agreed within 0.13 meV per atom in nine of ten, but about one magnetic run in fifty ended in another state."}, "notes": ["A learned potential took the relaxation's first steps, and DFT finished it. No distortion of lower symmetry was looked for, except any that an order of spins or orbitals brings, so the crystal may be unstable against one.", "The hull is built from a list of measured and predicted phases of these elements, in the same method. Most of those were relaxed by a learned potential and then loosely by DFT, which in a few left the potential's cell as it was.", "In our tests the cohesive energies of 22 transition metals missed by 0.4 eV per atom on average, and a compound carries its elements' errors in proportion.", "The states at the Fermi level are averaged over about 0.1 eV.", "The formation energy is relative to ω-Ti (lower in r²SCAN than its usual form), bcc Nb and ferromagnetic fcc Co (lower in r²SCAN than its usual form).", "Our list of phases has no other structure of this formula, so none was compared.", "r²SCAN puts the magnetic metals Cr, Fe and Co too low in energy beside many of their compounds, so one that has been made can seem unstable, most of all where that element is among its competing phases. In our tests, the formation energies of CoSb, Co₂P, Zr₂Co, HfCo₂, FeGe, FeSi and Cr₃Si lay about 0.1 to 0.2 eV per atom above measured ones, but those of Pt's alloys with Cr or Fe (CrPt₃, FePt, FePt₃ and Fe₃Pt) lay about as far below.", "r²SCAN can give a metal moments that are too large, or that the real one lacks, and can choose the wrong order."], "structure": {"cell": {"a": 3.156, "c": 15.981}, "sites": [["Ti", "4e", 0, 0, 0.4094], ["Nb", "4e", 0, 0, 0.1984], ["Co", "2a", 0, 0, 0]], "relaxed_in": "r²SCAN", "before_relaxation": {"source": "a calculated one from the Alexandria database", "space_group": "I4/mmm", "cell": {"a": 3.154, "c": 16.033}, "sites": [["Ti", "4e", 0, 0, 0.4096], ["Nb", "4e", 0, 0, 0.1972], ["Co", "2a", 0, 0, 0]]}}, "values": {"formation_energy_eV_per_atom": -0.102, "energy_above_hull_meV_per_atom": 62, "cohesive_energy_eV_per_atom": 5.49, "band_gap_eV": 0.0, "states_at_fermi_level_per_eV_per_atom": 0.88, "unenhanced_sommerfeld_coefficient_mJ_per_K2_per_mol_of_atoms": 2.07, "density_g_per_cm3": 7.11, "volume_Å3_per_atom": 15.91, "magnetic_order": "antiferromagnetic", "kind_of_order_is_decided_in_this_method": true, "net_moment_μB_per_formula_unit": 0.0, "dimensions_of_bonding": 3, "is_polar": false, "nearest_neighbours_Å": {"Ti–Co": 2.66, "Nb–Nb": 2.77}, "neighbours": {"Ti": "4 Co at 2.66 Å, 5 Nb (4 at 2.82 and 1 at 3.37 Å) and 5 Ti (1 at 2.90 and 4 at 3.16 Å)", "Nb": "8 Nb (4 at 2.77 and 4 at 3.16 Å), 5 Ti (4 at 2.82 and 1 at 3.37 Å) and 1 Co at 3.17 Å", "Co": "8 Ti at 2.66 Å, 4 Co at 3.16 Å and 2 Nb at 3.17 Å"}, "lowest_mixture_of_other_formulas": [{"formula": "TiCo", "space_group": "Pm-3m", "share_of_atoms": 0.4, "formation_energy_eV_per_atom": -0.408, "structure_is_from": "the Materials Project"}, {"formula": "Nb", "share_of_atoms": 0.4}, {"formula": "Ti", "share_of_atoms": 0.2}], "energy_above_that_mixture_meV_per_atom": 62}, "run_times": {"relaxation_and_ground_state": ["The learned potential PET-OMat, first guess at the structure, which DFT may not use (5 atoms): 10 s on 4 vCPUs (Intel Xeon).", "r²SCAN single point, 8 runs: from 7 s (5 atoms, 100 k-points, spin-polarised) to 20 s (10 atoms, 392 k-points, spin-polarised, light settings) on 4 vCPUs, summing to 98 s.", "r²SCAN single point, 4 runs (spin-polarised): from 9 s (10 atoms, 400 k-points, light settings) to 30 s (20 atoms, 288 k-points, light settings) on 16 vCPUs, summing to 63 s.", "r²SCAN relaxation, 2 runs (576 k-points, spin-polarised): 10 s (5 atoms, 6 steps) and 16 s (10 atoms, 4 steps) on 16 vCPUs (AMD EPYC).", "r²SCAN single point with band energies (10 atoms, 576 k-points, bands at 162 k-points, spin-polarised): 13 s on 16 vCPUs (AMD EPYC).", "Together these used 34 vCPU-minutes."]}}